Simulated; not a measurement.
{"formula": "MnSnO(PO4)", "space_group": "P-1", "property": "Mössbauer parameters", "of": {"nucleus": "119Sn"}, "method": {"name": "r²SCAN", "program": "dft", "known_error": "In our tests its isomer shifts missed 27 measured ones by 0.12 mm/s on average, and its splittings were typically a quarter off, and too large for tin(II)."}, "notes": ["The parameters are for atoms at rest. Velocities are for the γ ray of 23.87 keV. They are calculated without the U, on the structure and in the magnetic order that r²SCAN+U gave. The splitting has the sign of eQVzz, for the excited level's tabulated quadrupole moment Q of −132 mb (Stone, IAEA, INDC(NDS)-0833, 2021).", "The hyperfine field rests on the calculated magnetic order, leaves out its orbital and dipolar parts, and isn't given as a value. At Sb in Pd₂MnSb it was 15% too large (Phys. Rev. C 13, OSTI 7362589).", "The isomer shift is against CaSnO₃ or SnO₂, from the density at the nucleus by a straight line that is fitted to the measured shifts of 27 sites. How well it ranks similar crystals hasn't been tested.", "Spin–orbit coupling is left out, which can move the gradients at and beside Sn. In our tests it moved some heavy elements' by next to nothing, and Bi's in Bi₂Se₃ by over half.", "The gradients are those of the magnetic state, whose order, uneven filling of the orbitals or slight distortion can give a site a gradient or an asymmetry that the structure's symmetry forbids.", "The remaining notes are on the crystal's structure and ground state.", "In our tests on oxides of divalent Mn or Ni, the gap in r²SCAN with a U was mostly too narrow, by up to 1.8 eV.", "r²SCAN+U can choose the wrong magnetic order, or give one to a crystal that really has none."], "values": {"sites": {"Sn": {"isomer_shift_mm_per_s": 1.11, "quadrupole_splitting_mm_per_s": 1.64, "Vzz_1e21_V_per_m2": -18.4, "asymmetry": 0.7, "Vzz_axis": "along b", "contact_hyperfine_field_T": null}}}, "structure": {"cell": {"a": 5.248, "b": 6.229, "c": 6.494, "alpha": 104.55, "beta": 110.14, "gamma": 97.89}, "sites": [["Mn", "2i", 0.1648, 0.1134, 0.2923], ["Sn", "2i", 0.4167, 0.7231, 0.9727], ["P", "2i", 0.1729, 0.6658, 0.3869], ["O", "2i", 0.0451, 0.4196, 0.2131], ["O", "2i", 0.0601, 0.2295, 0.5838], ["O", "2i", 0.2485, 0.0152, 0.9561], ["O", "2i", 0.335, 0.8091, 0.2846], ["O", "2i", 0.3975, 0.6726, 0.6189]], "relaxed_in": "r²SCAN+U (U = 1.7 eV on Mn)", "starting_structure": "a calculated one from the Open Quantum Materials Database"}, "ground_state": {"method": "r²SCAN+U", "program": "dft", "energy_above_hull_meV_per_atom": 56, "magnetic_order": "antiferromagnetic"}, "notes_on_the_results": {"notes": ["At Sn the calculation gives a contact hyperfine field of size 3.1 T.", "By Löwdin's projections, Sn's valence shell holds 1.11 s and 1.56 p electrons, of which the p orbital along the axis of Vzz holds 0.67 electrons, and the two across it 0.45 each on average. These counts move charge from anions to cations, so they compare only between sites with like neighbours, and to about 0.03 electron. In our tests such counts followed large changes of a gradient, but not always those of about 10%. In a few test crystals an s electron was worth about +3.6 mm/s of shift, and a p electron −0.4."]}, "run_times": {"this_property": ["r²SCAN single point, 2 runs (32 atoms, spin-polarised): 13 s (32 k-points) and 41 s (120 k-points) on 16 vCPUs (AMD EPYC).", "r²SCAN single point with electric field gradients (32 atoms, 120 k-points, spin-polarised): 70 s on 16 vCPUs (AMD EPYC).", "r²SCAN single point (32 atoms, 120 k-points, spin-polarised): 87 s on 16 vCPUs (AMD EPYC).", "Together these used 56 vCPU-minutes."]}}